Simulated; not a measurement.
{"formula": "LaS2", "space_group": "Pnma", "property": "surface energy and band edges", "of": {"face": "(0 1 0)", "termination": "S, with La at 0.73 Å beneath it as cut"}, "method": {"name": "r²SCAN on a slab, with HSE06 for the band edges that are marked so", "program": "dft", "known_error": "In our tests on ten faces, ionisation energies were on average 0.4 eV off in HSE06 and 0.8 in r²SCAN, and up to 1.1 and 1.7 too low (MgO), and seven faces' affinities 0.3 and 0.4 eV off on average, and up to 0.9 and 1.2; the surface energy is untested."}, "notes": ["The cut breaks 11.7 La–S (2.94 Å) bonds per nm², for the two new faces together.", "The slab is bare and stoichiometric. A learned potential (PET-OMat) chose its cut and starting positions, from which r²SCAN relaxed it, with its middle held. A reconstruction may have been missed."], "values": {"surface_energy_J_per_m2": 0.6, "ionisation_energy_eV": 5.64, "electron_affinity_eV": 4.72, "ionisation_energy_hse06_eV": 5.97, "electron_affinity_hse06_eV": 4.67, "gap_at_face_eV": 0.92, "tensile_surface_stress_averaged_over_directions_N_per_m": 2.2, "outer_atoms_move_out_from_slab_middle_A": {"S": 0.05}}, "structure": {"cell": {"a": 8.183, "b": 16.423, "c": 4.165}, "sites": [["La", "8d", 0.13, 0.1117, 0.216], ["S", "4c", 0.0995, 0.25, 0.6592], ["S", "4c", 0.3939, 0.25, 0.143], ["S", "8d", 0.1255, 0.5672, 0.2378]], "relaxed_in": "r²SCAN", "starting_structure": "a measured one from the Crystallography Open Database", "slab": {"atoms": 48, "thickness_A": 32.8, "surface_cell": {"a": 4.16, "b": 8.18, "gamma": 90.0}}}, "ground_state": {"method": "r²SCAN", "program": "dft", "energy_above_hull_meV_per_atom": 0, "magnetic_order": "none"}, "notes_on_the_results": {"notes": ["The remaining notes are on the crystal's structure and ground state.", "At its size, the gap in r²SCAN is typically 20 to 40% too narrow, by our tests, and can be under half the real one."]}, "run_times": {"this_property": ["The learned potential PET-OMat, first guess at the structure, which DFT may not use (24 atoms): 11 s on 4 vCPUs (AMD EPYC).", "The learned potential PET-OMat, screening and relaxations of candidate slabs, 3 runs (at most 128 atoms): from 37 s (1 face) to 3.7 min (16 faces) on 16 vCPUs (Intel Xeon), summing to 5.0 min.", "r²SCAN relaxation in a fixed cell, 10 runs (cell with vacuum): from 15 s (24 atoms, 18 k-points, 5 steps) to 2.4 min (144 atoms, 4 k-points, 6 steps) on 16 vCPUs (AMD EPYC), summing to 12 min.", "r²SCAN single point, 16 runs: from 10 s (48 atoms, 4 k-points, cell with vacuum) to 2.3 min (144 atoms, 6 k-points, cell with vacuum) on 16 vCPUs (AMD EPYC), summing to 10 min.", "r²SCAN single point, 2 runs (cell with vacuum): 14 s (24 atoms, 8 k-points) and 23 s (48 atoms, 4 k-points) on 4 vCPUs (AMD EPYC).", "r²SCAN single point with band energies, 5 runs (cell with vacuum): from 68 s (48 atoms, 28 k-points, bands at 26 k-points) to 5.0 min (144 atoms, 6 k-points, bands at 12 k-points) on 16 vCPUs (AMD EPYC), summing to 13 min.", "r²SCAN single point with band energies, 2 runs (24 atoms, bands at 1 k-point): 24 s (30 k-points) and 29 s (32 k-points) on 4 vCPUs (AMD EPYC).", "HSE06 single point with band energies (24 atoms, 30 k-points, bands at 1 k-point): 36 s on 32 vCPUs (AMD EPYC).", "HSE06 single point, 5 runs (cell with vacuum): from 37 s (24 atoms, 8 k-points) to 4.1 min (96 atoms, 2 k-points) on 16 vCPUs (AMD EPYC), summing to 11 min.", "Together these used 14 vCPU-hours.", "These runs were for 5 cuts of its faces together."]}}